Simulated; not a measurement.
{"formula": "Cd2SnSiP4", "space_group": "I-4", "property": "point defect", "of": {"defect": "Sn vacancy"}, "method": {"name": "r²SCAN supercell at one k-point, searched from several starting structures in PBEsol, corrected for its size, and set against HSE06's band edges", "program": "VASP 6.6.1, with our DFT code for the band edges and the permittivity, and pydefect 0.10.1 for the correction", "known_error": "This sort of defect wasn't checked systematically, but donors' levels deeper than 0.1 eV were 0.4 eV from measured ones on average, and anion vacancies' 0.6 eV; formation energies were 0.5 eV off for Schottky and Frenkel pairs, nearly all in halides, and a like calculation of neutral oxygen vacancies was 0.8 eV off."}, "notes": ["Charges from +4 to −4 were calculated, in a supercell of 48 atoms whose images lie 10.7 Å apart. There, at one mean-value k-point, away from Γ, VASP relaxed 58 defect structures with PBEsol, and then, with r²SCAN, the best at each charge that the defect held. A relaxation stops, often at its first step in the second functional, once it is predicted to gain under 4 meV more in the first or 8 meV in the second, and that gain is counted. One that runs out of steps may have up to 50 meV left. The size correction (after Kumagai and Oba) uses a static permittivity of 12.7 to 13.0 by axis.", "The remaining notes are on the crystal's structure and ground state.", "The gap in r²SCAN is typically 20 to 30% too narrow, by our tests."], "caution": "Some of these results are doubtful; see the notes after them.", "values": {"host_band_gap_eV": 1.95, "stable_charges": [2, 1, 0, -3, -4], "further_charges_may_be_stable": true, "transition_levels": [{"charges": "+2/+1", "above_valence_band_eV": 0.73, "below_conduction_band_eV": 1.22}, {"charges": "+1/0", "above_valence_band_eV": 0.78, "below_conduction_band_eV": 1.18}, {"charges": "0/-3", "above_valence_band_eV": 1.64, "below_conduction_band_eV": 0.32}, {"charges": "-3/-4", "above_valence_band_eV": 1.68, "below_conduction_band_eV": 0.28}], "formation_energy_with_fermi_level_at_valence_band_top_eV": {"+3": 1.65, "+2": 0.97, "+1": 1.7, "0": 2.48, "-1": 4.2, "-2": 5.99, "-3": 7.39, "-4": 9.07}, "formation_energy_with_fermi_level_in_mid_gap_eV": 2.48, "growth_for_these_energies": {"favours_the_defect": "most", "chemical_potentials_from_elements_at_0_K_eV": {"Sn": -0.1}, "in_equilibrium_with": ["solid CdSnP₂ from the Materials Project", "solid CdP₂ from the Materials Project"]}, "opposite_growth": {"chemical_potentials_from_elements_at_0_K_eV": {"Sn": 0.0}, "in_equilibrium_with": ["elemental Sn"], "adds_to_formation_energy_eV": 0.1}, "unpaired_electrons": {"+2": 0, "+1": 1, "0": 0, "-3": 1, "-4": 0}, "capture_of_a_carrier": {"charge_before": 1, "captures": "electron", "zero_phonon_line_eV": 1.18, "relaxation_energy_eV": 0.57, "mean_phonon_energy_meV": 23, "huang_rhys_factor": null, "classical_barrier_to_nonradiative_capture_eV": 0.16, "emission_peak_if_radiative_eV": 0.61, "emission_width_at_300_K_eV": 0.42}}, "structure": {"cell": {"a": 5.81, "c": 11.054}, "sites": [["Cd", "2a", 0, 0, 0], ["Cd", "2c", 0, 0.5, 0.25], ["Sn", "2b", 0, 0, 0.5], ["Si", "2d", 0, 0.5, 0.75], ["P", "8g", 0.2231, 0.2709, 0.6338]], "relaxed_in": "r²SCAN", "starting_structure": "a calculated one, made by putting other elements into a structure from the Materials Project or the Crystallography Open Database and relaxing it with the learned potential PET-OMat"}, "ground_state": {"method": "r²SCAN", "program": "our DFT code", "energy_above_hull_meV_per_atom": 4, "magnetic_order": "none"}, "notes_on_the_results": {"notes": ["Aligned by the mean electrostatic potential, HSE06's valence-band top lies 0.27 eV below r²SCAN's, and its conduction-band bottom 0.11 eV above r²SCAN's, whose gap is 1.57 eV with the supercell's settings. These values leave out spin–orbit coupling, which hardly changes the ground state's gap. Unless it is said below, a deep level stays put while those edges move, so its depth changes by that edge's shift.", "The level (0/−3) takes more than one electron at once (negative U), and there the charge −1 lies 0.08 eV higher and −2 lies 0.24 eV higher.", "At a charge of −4, its 4 nearest P (at first 2.52 Å away) move about 0.3 Å inwards. At a charge of −3, with one unpaired electron and 61% of the atoms' spin on two P, its 4 nearest P (at first 2.52 Å away) move about 0.25 Å inwards. At a charge of 0, one P atom nearby moves 2.6 Å, into the empty site, and then has 3 P at 2.23 to 2.29 Å. At a charge of +1, with one unpaired electron and 44% of the atoms' spin on one Si, one P atom nearby moves 2.5 Å, into the empty site, and then has 3 P at 2.24 to 2.27 Å. At a charge of +2, one P atom nearby moves 2.5 Å, into the empty site, and then has 3 P at 2.24 to 2.27 Å.", "These energies put the crystal 4 meV per atom above its competing phases of other formulas, which is within the functional's error, so it is taken as level with them, which narrows the chemical potentials' range or fixes them.", "At a charge of +1 the defect can capture an electron from the conduction-band bottom, which frees 1.18 eV. The atoms then move, by 14.4 amu^½ Å in mass-weighted distance, and give 0.57 eV to phonons, so the emission peaks at 0.61 eV. Of that relaxation, 0.04 eV is the correction for the cell's size, mostly for the ions' polarisation beyond it. The motion and its forces are only those within the cell. By the forces that set off that motion, the phonons' mean energy is 23 meV, and so the Huang–Rhys factor is 25. That makes the band 0.27 eV wide at half its height in the cold, and 0.42 eV at 300 K. The two states' parabolas cross 0.16 eV up, which is the classical barrier to capture without light. Any error in HSE06's gap passes into these energies. Stiff modes rule the phonons' mean energy, and far softer ones the atoms' motion, so that Huang–Rhys factor can't be trusted. In our tests in GaN, this method's emission peaks were 0.15 to 0.9 eV too low.", "At a charge of −2 or above, the vacancy's holes can bond the anions around it in many ways. So further starting structures brought those anions together, or moved one towards the empty site. The most promising new structures, if any, were also relaxed in r²SCAN, and count where it finds them clearly lower. A still lower one isn't ruled out. That near the conduction-band bottom, and at so high a charge, (−3/−4) may not lie in the gap at all, given the error of the correction for the cell's size.", "With the Fermi level at the valence-band top, the formation energy is 2.17 eV at a charge of +4. By these runs that charge is never stable, and in a larger cell the defect may not keep it.", "At a charge of +3, where it isn't stable, the last carriers may be the band's own, which only so small a cell holds near the defect. The size correction reaches 3.5 eV, so the energy at a charge of −3 and −4 is less sure. The charge +1 is stable by only 0.02 eV, which is within this method's error, so it may not be stable at all. At a charge of 0, +1 and +2 it has in effect become P on Sn's site beside a vacancy of P. No barrier to that change was calculated, so a plain vacancy may persist, with other levels. Only the nearest neighbours are listed, so longer bonds may be left out."]}, "run_times": {"this_property": ["Our DFT code, r²SCAN single point (8 atoms, 4×4×4 k-mesh): 9 s on 4 vCPUs (AMD EPYC).", "Our DFT code, HSE06 single point with band energies (8 atoms, 4×4×4 k-mesh, bands at 2 k-points): 47 s on 16 vCPUs (AMD EPYC).", "Our DFT code, r²SCAN single point with band energies (8 atoms, 5×5×5 k-mesh, bands at 4 k-points): 9 s on 4 vCPUs (AMD EPYC).", "Our DFT code, r²SCAN DFPT Γ-point phonons, permittivity and Born charges with their ground state (8 atoms, 75 k-points, 7×7×7 k-mesh for the density and further k-points of its own for the field's response): 45 s on 16 vCPUs (AMD EPYC).", "pydefect, finite-size charge corrections, 60 runs: 2 to 3 s each on 4 vCPUs (AMD EPYC), summing to 2.6 min.", "Its runs, timed or not, include those on the perfect crystal, and any on an element, but not those behind its hull of competing phases."]}}